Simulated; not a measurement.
{"material": "amorphous Dy₀.₈Mg₀.₂O₁.₄ on GaN", "family": "amorphous insulators on GaN and silicon carbide", "design": {"channel": "GaN", "host": "Dy", "guest": "Mg", "share": 0.2, "nitrogen": 0}, "what": "one periodic stack of amorphous Dy₀.₈Mg₀.₂O₁.₄ and GaN(0001), with two interfaces", "formula": "Dy36Ga120Mg9H18N120O72", "method": "Quenched from the melt with the learned potential PET-MAD, and partly relaxed in r²SCAN (our DFT code) with the channel's inner planes held. The barriers use this stack's line-up, HSE06 edges for the channel, and dielectric-dependent PBE0 edges for the vibrating glass. The channel is two mirrored halves, whose backs are capped with hydrogen and face each other across a gap.", "check_against_measurements": {"summary": "Barriers for holes were compared with 18 photoemission values from three groups, mostly of simple oxides on GaN. A change of insulator within one group's values was 0.63 eV off, against 1.03 eV for predicting no change, but among the metal oxides alone it was hardly better than predicting no change. Barriers for electrons failed the same check (1.6 eV off, no better than no change), and oxynitrides, the interface's own dipole and the other properties are unchecked.", "properties": {"barrier for holes": {"bar": "missed, with an error in a change of 0.63 eV, where 0.5 was allowed and predicting no change gives 1.03", "least_change_taken_as_resolved": "0.65 eV"}}, "failed": {"barrier for electrons": "an error in a change of 1.63 eV, against a bar of 0.50 and 1.60 for predicting no change"}}, "caveats": ["The learned potential treated Dy as Y. DFT has Dy with its 4f shell in the core, so the edges leave out any 4f levels.", "The hybrid's gaps of these glasses can miss those of real films by about 2 eV either way. Silica's is 9.9 eV against a measured 8.9 (Afanas'ev and Stesmans, 2000), and MgO's barriers on GaN are 2.3 eV for holes and 0.1 for electrons, against a measured 1.2 and 2.8 (Supardan and colleagues, 2019)."], "caution": "Some of these results are doubtful; see the notes after them.", "quench_ps": 13.8, "barriers_ev": {"electrons": 1.552, "holes": 0.717}, "r2scan_gap_at_one_k_point_ev": 2.22, "largest_force_left_ev_angstrom": 0.043, "structure_from_learned_potential": {"lattice_angstrom": [[9.567, 5.524, 0.0], [-9.567, 5.524, 0.0], [0.0, 0.0, 47.834]], "sites_fractional": [["Ga", 0.0052, 0.4962, 0.5858], ["Ga", 0.1639, 0.8286, 0.5873], ["Ga", 0.9945, 0.993, 0.5841], ["Ga", 0.1707, 0.3306, 0.5873], ["Ga", 0.3348, 0.6681, 0.588], ["Ga", 0.3281, 0.1588, 0.5763], ["Ga", 0.4975, 0.5, 0.5878], ["Ga", 0.6646, 0.828, 0.5863], ["Ga", 0.5026, 0.9956, 0.5882], ["Ga", 0.6541, 0.3209, 0.5863], ["Ga", 0.8329, 0.6642, 0.5878], ["Ga", 0.8357, 0.1638, 0.5892], ["N", 0.1669, 0.6654, 0.573], ["N", 0.334, 0.9941, 0.573], ["N", 0.1632, 0.1628, 0.5716], ["N", 0.3331, 0.5, 0.5736], ["N", 0.4992, 0.8302, 0.5728], ["N", 0.4941, 0.3308, 0.5724], ["N", 0.6665, 0.6609, 0.5734], ["N", 0.8291, 0.9971, 0.5727], ["N", 0.6677, 0.1626, 0.5738], ["N", 0.8297, 0.4924, 0.5754], ["N", 0.9979, 0.8262, 0.5726], ["N", 0.002, 0.3275, 0.5736], ["Ga", 0.1672, 0.6663, 0.5325], ["Ga", 0.3338, 0.996, 0.5313], ["Ga", 0.1639, 0.1669, 0.5307], ["Ga", 0.3334, 0.5006, 0.5328], ["Ga", 0.4998, 0.8324, 0.5325], ["Ga", 0.5019, 0.3361, 0.5311], ["Ga", 0.6671, 0.6664, 0.5326], ["Ga", 0.8316, 0.9999, 0.5323], ["Ga", 0.6674, 0.1656, 0.5329], ["Ga", 0.8333, 0.4996, 0.5332], ["Ga", 0.9996, 0.8316, 0.5321], ["Ga", 0.9996, 0.3318, 0.5327], ["N", 0.0, 0.5, 0.5189], ["N", 0.1667, 0.8333, 0.5189], ["N", 0.0, 0.0, 0.5189], ["N", 0.1667, 0.3333, 0.5189], ["N", 0.3333, 0.6667, 0.5189], ["N", 0.3333, 0.1667, 0.5189], ["N", 0.5, 0.5, 0.5189], ["N", 0.6667, 0.8333, 0.5189], ["N", 0.5, 0.0, 0.5189], ["N", 0.6667, 0.3333, 0.5189], ["N", 0.8333, 0.6667, 0.5189], ["N", 0.8333, 0.1667, 0.5189], ["Ga", 0.0, 0.5, 0.478], ["Ga", 0.1667, 0.8333, 0.478], ["Ga", 0.0, 0.0, 0.478], ["Ga", 0.1667, 0.3333, 0.478], ["Ga", 0.3333, 0.6667, 0.478], ["Ga", 0.3333, 0.1667, 0.478], ["Ga", 0.5, 0.5, 0.478], ["Ga", 0.6667, 0.8333, 0.478], ["Ga", 0.5, 0.0, 0.478], ["Ga", 0.6667, 0.3333, 0.478], ["Ga", 0.8333, 0.6667, 0.478], ["Ga", 0.8333, 0.1667, 0.478], ["N", 0.1667, 0.6667, 0.4646], ["N", 0.3333, 1.0, 0.4646], ["N", 0.1667, 0.1667, 0.4646], ["N", 0.3333, 0.5, 0.4646], ["N", 0.5, 0.8333, 0.4646], ["N", 0.5, 0.3333, 0.4646], ["N", 0.6667, 0.6667, 0.4646], ["N", 0.8333, 1.0, 0.4646], ["N", 0.6667, 0.1667, 0.4646], ["N", 0.8333, 0.5, 0.4646], ["N", 0.0, 0.8333, 0.4646], ["N", 1.0, 0.3333, 0.4646], ["Ga", 0.1667, 0.6667, 0.4237], ["Ga", 0.3333, 1.0, 0.4237], ["Ga", 0.1667, 0.1667, 0.4237], ["Ga", 0.3333, 0.5, 0.4237], ["Ga", 0.5, 0.8333, 0.4237], ["Ga", 0.5, 0.3333, 0.4237], ["Ga", 0.6667, 0.6667, 0.4237], ["Ga", 0.8333, 1.0, 0.4237], ["Ga", 0.6667, 0.1667, 0.4237], ["Ga", 0.8333, 0.5, 0.4237], ["Ga", 0.0, 0.8333, 0.4237], ["Ga", 1.0, 0.3333, 0.4237], ["N", 0.0, 0.5, 0.4103], ["N", 0.1667, 0.8333, 0.4103], ["N", 0.0, 0.0, 0.4103], ["N", 0.1667, 0.3333, 0.4103], ["N", 0.3333, 0.6667, 0.4103], ["N", 0.3333, 0.1667, 0.4103], ["N", 0.5, 0.5, 0.4103], ["N", 0.6667, 0.8333, 0.4103], ["N", 0.5, 0.0, 0.4103], ["N", 0.6667, 0.3333, 0.4103], ["N", 0.8333, 0.6667, 0.4103], ["N", 0.8333, 0.1667, 0.4103], ["Ga", 0.0, 0.5, 0.3694], ["Ga", 0.1667, 0.8333, 0.3694], ["Ga", 0.0, 0.0, 0.3694], ["Ga", 0.1667, 0.3333, 0.3694], ["Ga", 0.3333, 0.6667, 0.3694], ["Ga", 0.3333, 0.1667, 0.3694], ["Ga", 0.5, 0.5, 0.3694], ["Ga", 0.6667, 0.8333, 0.3694], ["Ga", 0.5, 0.0, 0.3694], ["Ga", 0.6667, 0.3333, 0.3694], ["Ga", 0.8333, 0.6667, 0.3694], ["Ga", 0.8333, 0.1667, 0.3694], ["N", 0.1667, 0.6667, 0.356], ["N", 0.3333, 1.0, 0.356], ["N", 0.1667, 0.1667, 0.356], ["N", 0.3333, 0.5, 0.356], ["N", 0.5, 0.8333, 0.356], ["N", 0.5, 0.3333, 0.356], ["N", 0.6667, 0.6667, 0.356], ["N", 0.8333, 1.0, 0.356], ["N", 0.6667, 0.1667, 0.356], ["N", 0.8333, 0.5, 0.356], ["N", 0.0, 0.8333, 0.356], ["N", 1.0, 0.3333, 0.356], ["H", 0.3333, 1.0, 0.3347], ["H", 0.1667, 0.1667, 0.3347], ["H", 0.3333, 0.5, 0.3347], ["H", 0.5, 0.8333, 0.3347], ["H", 0.6667, 0.6667, 0.3347], ["H", 0.6667, 0.1667, 0.3347], ["H", 0.8333, 0.5, 0.3347], ["H", 0.0, 0.8333, 0.3347], ["H", 1.0, 0.3333, 0.3347], ["Ga", 0.9965, 0.5031, 0.9966], ["Ga", 0.1668, 0.8346, 0.9995], ["Ga", 0.9975, 0.9994, 0.999], ["Ga", 0.1743, 0.3398, 0.998], ["Ga", 0.3353, 0.6767, 0.9972], ["Ga", 0.326, 0.1642, 0.0026], ["Ga", 0.5021, 0.5103, 0.0101], ["Ga", 0.6643, 0.8416, 0.9989], ["Ga", 0.5014, 0.0108, 0.9987], ["Ga", 0.6654, 0.3461, 0.9992], ["Ga", 0.834, 0.6711, 0.0015], ["Ga", 0.8423, 0.1717, 0.9995], ["N", 0.1648, 0.6655, 0.0123], ["N", 0.3338, 0.0023, 0.0142], ["N", 0.1612, 0.1687, 0.0137], ["N", 0.3338, 0.5092, 0.0133], ["N", 0.4991, 0.8415, 0.0128], ["N", 0.4968, 0.3379, 0.014], ["N", 0.6682, 0.677, 0.0149], ["N", 0.8327, 0.0024, 0.0135], ["N", 0.6726, 0.1786, 0.0117], ["N", 0.8334, 0.5037, 0.0135], ["N", 0.0015, 0.8369, 0.0137], ["N", 0.0074, 0.3421, 0.012], ["Ga", 0.1659, 0.6659, 0.0532], ["Ga", 0.3335, 0.9989, 0.0544], ["Ga", 0.1647, 0.1666, 0.0542], ["Ga", 0.3297, 0.501, 0.0549], ["Ga", 0.4996, 0.8342, 0.0535], ["Ga", 0.5001, 0.3316, 0.0555], ["Ga", 0.6699, 0.671, 0.0558], ["Ga", 0.8336, 0.0005, 0.054], ["Ga", 0.6678, 0.1678, 0.0533], ["Ga", 0.8344, 0.5001, 0.054], ["Ga", 0.0014, 0.8348, 0.0542], ["Ga", 0.001, 0.3352, 0.0531], ["N", 0.0, 0.5, 0.0677], ["N", 0.1667, 0.8333, 0.0677], ["N", 0.0, 0.0, 0.0677], ["N", 0.1667, 0.3333, 0.0677], ["N", 0.3333, 0.6667, 0.0677], ["N", 0.3333, 0.1667, 0.0677], ["N", 0.5, 0.5, 0.0677], ["N", 0.6667, 0.8333, 0.0677], ["N", 0.5, 0.0, 0.0677], ["N", 0.6667, 0.3333, 0.0677], ["N", 0.8333, 0.6667, 0.0677], ["N", 0.8333, 0.1667, 0.0677], ["Ga", 0.0, 0.5, 0.1086], ["Ga", 0.1667, 0.8333, 0.1086], ["Ga", 0.0, 0.0, 0.1086], ["Ga", 0.1667, 0.3333, 0.1086], ["Ga", 0.3333, 0.6667, 0.1086], ["Ga", 0.3333, 0.1667, 0.1086], ["Ga", 0.5, 0.5, 0.1086], ["Ga", 0.6667, 0.8333, 0.1086], ["Ga", 0.5, 0.0, 0.1086], ["Ga", 0.6667, 0.3333, 0.1086], ["Ga", 0.8333, 0.6667, 0.1086], ["Ga", 0.8333, 0.1667, 0.1086], ["N", 0.1667, 0.6667, 0.122], ["N", 0.3333, 1.0, 0.122], ["N", 0.1667, 0.1667, 0.122], ["N", 0.3333, 0.5, 0.122], ["N", 0.5, 0.8333, 0.122], ["N", 0.5, 0.3333, 0.122], ["N", 0.6667, 0.6667, 0.122], ["N", 0.8333, 1.0, 0.122], ["N", 0.6667, 0.1667, 0.122], ["N", 0.8333, 0.5, 0.122], ["N", 0.0, 0.8333, 0.122], ["N", 1.0, 0.3333, 0.122], ["Ga", 0.1667, 0.6667, 0.1629], ["Ga", 0.3333, 1.0, 0.1629], ["Ga", 0.1667, 0.1667, 0.1629], ["Ga", 0.3333, 0.5, 0.1629], ["Ga", 0.5, 0.8333, 0.1629], ["Ga", 0.5, 0.3333, 0.1629], ["Ga", 0.6667, 0.6667, 0.1629], ["Ga", 0.8333, 1.0, 0.1629], ["Ga", 0.6667, 0.1667, 0.1629], ["Ga", 0.8333, 0.5, 0.1629], ["Ga", 0.0, 0.8333, 0.1629], ["Ga", 1.0, 0.3333, 0.1629], ["N", 0.0, 0.5, 0.1763], ["N", 0.1667, 0.8333, 0.1763], ["N", 0.0, 0.0, 0.1763], ["N", 0.1667, 0.3333, 0.1763], ["N", 0.3333, 0.6667, 0.1763], ["N", 0.3333, 0.1667, 0.1763], ["N", 0.5, 0.5, 0.1763], ["N", 0.6667, 0.8333, 0.1763], ["N", 0.5, 0.0, 0.1763], ["N", 0.6667, 0.3333, 0.1763], ["N", 0.8333, 0.6667, 0.1763], ["N", 0.8333, 0.1667, 0.1763], ["Ga", 0.0, 0.5, 0.2172], ["Ga", 0.1667, 0.8333, 0.2172], ["Ga", 0.0, 0.0, 0.2172], ["Ga", 0.1667, 0.3333, 0.2172], ["Ga", 0.3333, 0.6667, 0.2172], ["Ga", 0.3333, 0.1667, 0.2172], ["Ga", 0.5, 0.5, 0.2172], ["Ga", 0.6667, 0.8333, 0.2172], ["Ga", 0.5, 0.0, 0.2172], ["Ga", 0.6667, 0.3333, 0.2172], ["Ga", 0.8333, 0.6667, 0.2172], ["Ga", 0.8333, 0.1667, 0.2172], ["N", 0.1667, 0.6667, 0.2306], ["N", 0.3333, 1.0, 0.2306], ["N", 0.1667, 0.1667, 0.2306], ["N", 0.3333, 0.5, 0.2306], ["N", 0.5, 0.8333, 0.2306], ["N", 0.5, 0.3333, 0.2306], ["N", 0.6667, 0.6667, 0.2306], ["N", 0.8333, 1.0, 0.2306], ["N", 0.6667, 0.1667, 0.2306], ["N", 0.8333, 0.5, 0.2306], ["N", 0.0, 0.8333, 0.2306], ["N", 1.0, 0.3333, 0.2306], ["H", 0.3333, 1.0, 0.2519], ["H", 0.1667, 0.1667, 0.2519], ["H", 0.3333, 0.5, 0.2519], ["H", 0.5, 0.8333, 0.2519], ["H", 0.6667, 0.6667, 0.2519], ["H", 0.6667, 0.1667, 0.2519], ["H", 0.8333, 0.5, 0.2519], ["H", 0.0, 0.8333, 0.2519], ["H", 1.0, 0.3333, 0.2519], ["Dy", 0.3267, 0.8342, 0.654], ["Mg", 0.0937, 0.0332, 0.7664], ["Mg", 0.6165, 0.5184, 0.8273], ["O", 0.3382, 0.7346, 0.764], ["Dy", 0.6002, 0.2335, 0.8795], ["O", 0.4454, 0.0661, 0.79], ["Dy", 0.7644, 0.5128, 0.7736], ["Dy", 0.1208, 0.2581, 0.8109], ["Dy", 0.0318, 0.629, 0.7092], ["Mg", 0.5738, 0.1825, 0.7587], ["O", 0.5525, 0.8226, 0.8895], ["O", 0.0799, 0.317, 0.6819], ["O", 0.8446, 0.1569, 0.628], ["O", 0.2819, 0.4735, 0.7902], ["O", 0.9973, 0.2709, 0.7701], ["O", 0.0325, 0.7358, 0.9114], ["Dy", 0.1749, 0.4881, 0.6504], ["O", 0.6394, 0.087, 0.9095], ["O", 0.4251, 0.4712, 0.9077], ["O", 0.6614, 0.8449, 0.9606], ["O", 0.138, 0.86, 0.8513], ["O", 0.4987, 0.4875, 0.6261], ["O", 0.5793, 0.524, 0.7879], ["O", 0.1268, 0.5264, 0.7315], ["Mg", 0.566, 0.9857, 0.719], ["O", 0.9238, 0.9683, 0.7414], ["Dy", 0.609, 0.0917, 0.8174], ["O", 0.1925, 0.3209, 0.6255], ["Dy", 0.4356, 0.6899, 0.8036], ["O", 0.2862, 0.7317, 0.8244], ["O", 0.718, 0.2939, 0.7929], ["O", 0.203, 0.1007, 0.6617], ["O", 0.2148, 0.1908, 0.8446], ["Dy", 0.6749, 0.9712, 0.6498], ["Dy", 0.1176, 0.3183, 0.7261], ["O", 0.577, 0.6683, 0.8375], ["Dy", 0.3973, 0.3738, 0.7636], ["O", 0.9585, 0.2084, 0.8983], ["Dy", 0.2883, 0.0838, 0.7045], ["O", 0.3463, 0.6902, 0.959], ["O", 0.972, 0.5066, 0.9577], ["Dy", 0.3312, 0.2816, 0.8814], ["O", 0.9597, 0.0279, 0.7988], ["Dy", 0.659, 0.4517, 0.7046], ["O", 0.3227, 0.6707, 0.6261], ["O", 0.9927, 0.5475, 0.7835], ["O", 0.8589, 0.9446, 0.6736], ["Dy", 0.3742, 0.6722, 0.7209], ["O", 0.6471, 0.3716, 0.9604], ["O", 0.8345, 0.6567, 0.8154], ["Dy", 0.7595, 0.0336, 0.8807], ["Dy", 0.0074, 0.8806, 0.8852], ["Dy", 0.8111, 0.0454, 0.7646], ["O", 0.2103, 0.1748, 0.7333], ["Dy", 0.5145, 0.8743, 0.934], ["O", 0.7975, 0.3867, 0.9029], ["Dy", 0.7804, 0.8106, 0.7125], ["O", 0.7015, 0.1291, 0.7422], ["O", 0.504, 0.9826, 0.6259], ["O", 0.9817, 0.9882, 0.9605], ["O", 0.1524, 0.8933, 0.7852], ["O", 0.1602, 0.5851, 0.8874], ["Dy", 0.0661, 0.7176, 0.8132], ["O", 0.476, 0.2716, 0.6836], ["Dy", 0.446, 0.3675, 0.9455], ["Dy", 0.2831, 0.0607, 0.8205], ["O", 0.1508, 0.0795, 0.9075], ["O", 0.4466, 0.2235, 0.9119], ["Dy", 0.5882, 0.6519, 0.8839], ["O", 0.2318, 0.6495, 0.6824], ["Mg", 0.6537, 0.6523, 0.6434], ["O", 0.8365, 0.6251, 0.7319], ["O", 0.652, 0.9207, 0.8022], ["O", 0.8548, 0.4796, 0.6838], ["Dy", 0.2828, 0.0114, 0.9343], ["O", 0.5179, 0.042, 0.9606], ["O", 0.4053, 0.0115, 0.7314], ["O", 0.8012, 0.6669, 0.9647], ["O", 0.7468, 0.1858, 0.8548], ["O", 0.0092, 0.4844, 0.6245], ["O", 0.8707, 0.1839, 0.9612], ["Mg", 0.3244, 0.907, 0.7664], ["O", 0.1303, 0.8424, 0.6892], ["Dy", 0.7247, 0.2339, 0.9424], ["O", 0.6145, 0.3048, 0.6244], ["Dy", 0.1671, 0.6605, 0.9332], ["O", 0.6079, 0.8292, 0.7292], ["Dy", 0.818, 0.4551, 0.6407], ["O", 0.3476, 0.4717, 0.7283], ["O", 0.2199, 0.3484, 0.9603], ["Dy", 0.4072, 0.2762, 0.6434], ["Mg", 0.8116, 0.824, 0.9466], ["O", 0.998, 0.991, 0.6212], ["O", 0.3254, 0.1699, 0.9648], ["O", 0.8483, 0.9098, 0.8618], ["O", 0.5121, 0.9106, 0.6816], ["Dy", 0.9765, 0.3857, 0.8746], ["Dy", 0.842, 0.575, 0.9296], ["O", 0.1681, 0.8395, 0.6254], ["Dy", 0.0211, 0.8625, 0.6514], ["O", 0.3304, 0.8642, 0.9125], ["Dy", 0.0252, 0.1468, 0.6527], ["O", 0.5467, 0.3916, 0.8597], ["Mg", 0.9149, 0.3557, 0.7966], ["O", 0.7805, 0.7303, 0.909], ["O", 0.6629, 0.6246, 0.6832], ["O", 0.4473, 0.0564, 0.8502], ["O", 0.1767, 0.8331, 0.962], ["O", 0.2571, 0.1918, 0.7886], ["O", 0.016, 0.3647, 0.831], ["Dy", 0.3004, 0.8, 0.8685], ["O", 0.8325, 0.6574, 0.6279], ["Dy", 0.7974, 0.8421, 0.82], ["Dy", 0.0479, 0.1795, 0.9375], ["Mg", 0.1642, 0.5449, 0.7712], ["O", 0.654, 0.8064, 0.6242], ["O", 0.5812, 0.3551, 0.7458]]}, "structure_after_r2scan": {"lattice_angstrom": [[9.567, 5.524, 0.0], [-9.567, 5.524, 0.0], [0.0, 0.0, 47.834]], "sites_fractional": [["Ga", 0.0034, 0.4951, 0.5863], ["Ga", 0.1636, 0.8276, 0.5875], ["Ga", 0.9939, 0.9917, 0.5844], ["Ga", 0.17, 0.3297, 0.5877], ["Ga", 0.3335, 0.6658, 0.5884], ["Ga", 0.3277, 0.1586, 0.5767], ["Ga", 0.4969, 0.4982, 0.5881], ["Ga", 0.6635, 0.8266, 0.5866], ["Ga", 0.5019, 0.9938, 0.588], ["Ga", 0.6532, 0.3191, 0.5866], ["Ga", 0.8328, 0.6635, 0.5878], ["Ga", 0.8356, 0.1628, 0.5892], ["N", 0.166, 0.6638, 0.5733], ["N", 0.3333, 0.9936, 0.5732], ["N", 0.1623, 0.1619, 0.5719], ["N", 0.3328, 0.4985, 0.5738], ["N", 0.498, 0.8279, 0.5729], ["N", 0.4942, 0.33, 0.5724], ["N", 0.6661, 0.6601, 0.5735], ["N", 0.8284, 0.9956, 0.5728], ["N", 0.6674, 0.1615, 0.5739], ["N", 0.8286, 0.4913, 0.5753], ["N", 0.998, 0.8254, 0.5726], ["N", 0.0017, 0.3275, 0.5738], ["Ga", 0.1671, 0.6661, 0.5328], ["Ga", 0.3337, 0.9959, 0.5316], ["Ga", 0.1637, 0.1669, 0.531], ["Ga", 0.3334, 0.5006, 0.5331], ["Ga", 0.4996, 0.832, 0.5327], ["Ga", 0.5019, 0.3361, 0.5313], ["Ga", 0.667, 0.6664, 0.5328], ["Ga", 0.8315, 0.9997, 0.5325], ["Ga", 0.6675, 0.1655, 0.5331], ["Ga", 0.8332, 0.4995, 0.5333], ["Ga", 0.9995, 0.8315, 0.5323], ["Ga", 0.9997, 0.3319, 0.533], ["N", 0.0, 0.5, 0.5189], ["N", 0.1667, 0.8333, 0.5189], ["N", 0.0, 0.0, 0.5189], ["N", 0.1667, 0.3333, 0.5189], ["N", 0.3333, 0.6667, 0.5189], ["N", 0.3333, 0.1667, 0.5189], ["N", 0.5, 0.5, 0.5189], ["N", 0.6667, 0.8333, 0.5189], ["N", 0.5, 0.0, 0.5189], ["N", 0.6667, 0.3333, 0.5189], ["N", 0.8333, 0.6667, 0.5189], ["N", 0.8333, 0.1667, 0.5189], ["Ga", 0.0, 0.5, 0.478], ["Ga", 0.1667, 0.8333, 0.478], ["Ga", 0.0, 0.0, 0.478], ["Ga", 0.1667, 0.3333, 0.478], ["Ga", 0.3333, 0.6667, 0.478], ["Ga", 0.3333, 0.1667, 0.478], ["Ga", 0.5, 0.5, 0.478], ["Ga", 0.6667, 0.8333, 0.478], ["Ga", 0.5, 0.0, 0.478], ["Ga", 0.6667, 0.3333, 0.478], ["Ga", 0.8333, 0.6667, 0.478], ["Ga", 0.8333, 0.1667, 0.478], ["N", 0.1667, 0.6667, 0.4646], ["N", 0.3333, 1.0, 0.4646], ["N", 0.1667, 0.1667, 0.4646], ["N", 0.3333, 0.5, 0.4646], ["N", 0.5, 0.8333, 0.4646], ["N", 0.5, 0.3333, 0.4646], ["N", 0.6667, 0.6667, 0.4646], ["N", 0.8333, 1.0, 0.4646], ["N", 0.6667, 0.1667, 0.4646], ["N", 0.8333, 0.5, 0.4646], ["N", 0.0, 0.8333, 0.4646], ["N", 1.0, 0.3333, 0.4646], ["Ga", 0.1667, 0.6667, 0.4237], ["Ga", 0.3333, 1.0, 0.4237], ["Ga", 0.1667, 0.1667, 0.4237], ["Ga", 0.3333, 0.5, 0.4237], ["Ga", 0.5, 0.8333, 0.4237], ["Ga", 0.5, 0.3333, 0.4237], ["Ga", 0.6667, 0.6667, 0.4237], ["Ga", 0.8333, 1.0, 0.4237], ["Ga", 0.6667, 0.1667, 0.4237], ["Ga", 0.8333, 0.5, 0.4237], ["Ga", 0.0, 0.8333, 0.4237], ["Ga", 1.0, 0.3333, 0.4237], ["N", 0.0, 0.5, 0.4103], ["N", 0.1667, 0.8333, 0.4103], ["N", 0.0, 0.0, 0.4103], ["N", 0.1667, 0.3333, 0.4103], ["N", 0.3333, 0.6667, 0.4103], ["N", 0.3333, 0.1667, 0.4103], ["N", 0.5, 0.5, 0.4103], ["N", 0.6667, 0.8333, 0.4103], ["N", 0.5, 0.0, 0.4103], ["N", 0.6667, 0.3333, 0.4103], ["N", 0.8333, 0.6667, 0.4103], ["N", 0.8333, 0.1667, 0.4103], ["Ga", 0.0, 0.5, 0.3694], ["Ga", 0.1667, 0.8333, 0.3694], ["Ga", 0.0, 0.0, 0.3694], ["Ga", 0.1667, 0.3333, 0.3694], ["Ga", 0.3333, 0.6667, 0.3694], ["Ga", 0.3333, 0.1667, 0.3694], ["Ga", 0.5, 0.5, 0.3694], ["Ga", 0.6667, 0.8333, 0.3694], ["Ga", 0.5, 0.0, 0.3694], ["Ga", 0.6667, 0.3333, 0.3694], ["Ga", 0.8333, 0.6667, 0.3694], ["Ga", 0.8333, 0.1667, 0.3694], ["N", 0.1667, 0.6667, 0.356], ["N", 0.3333, 1.0, 0.356], ["N", 0.1667, 0.1667, 0.356], ["N", 0.3333, 0.5, 0.356], ["N", 0.5, 0.8333, 0.356], ["N", 0.5, 0.3333, 0.356], ["N", 0.6667, 0.6667, 0.356], ["N", 0.8333, 1.0, 0.356], ["N", 0.6667, 0.1667, 0.356], ["N", 0.8333, 0.5, 0.356], ["N", 0.0, 0.8333, 0.356], ["N", 1.0, 0.3333, 0.356], ["H", 0.3333, 1.0, 0.3347], ["H", 0.1667, 0.1667, 0.3347], ["H", 0.3333, 0.5, 0.3347], ["H", 0.5, 0.8333, 0.3347], ["H", 0.6667, 0.6667, 0.3347], ["H", 0.6667, 0.1667, 0.3347], ["H", 0.8333, 0.5, 0.3347], ["H", 0.0, 0.8333, 0.3347], ["H", 1.0, 0.3333, 0.3347], ["Ga", 0.9978, 0.5035, 0.9966], ["Ga", 0.1692, 0.8347, 0.0003], ["Ga", 0.9994, 0.0001, 0.9991], ["Ga", 0.1768, 0.3404, 0.9979], ["Ga", 0.3369, 0.6772, 0.9977], ["Ga", 0.3261, 0.162, 0.0015], ["Ga", 0.5032, 0.5095, 0.0091], ["Ga", 0.6658, 0.8412, 0.9987], ["Ga", 0.5068, 0.0133, 0.9993], ["Ga", 0.6665, 0.345, 0.9989], ["Ga", 0.8357, 0.6711, 0.001], ["Ga", 0.8431, 0.1721, 0.9999], ["N", 0.1658, 0.6649, 0.0126], ["N", 0.3368, 0.0028, 0.0141], ["N", 0.1634, 0.169, 0.0136], ["N", 0.3357, 0.5095, 0.0133], ["N", 0.5015, 0.8419, 0.0129], ["N", 0.4969, 0.3364, 0.0134], ["N", 0.6697, 0.6762, 0.0145], ["N", 0.8344, 0.0025, 0.0134], ["N", 0.6764, 0.1811, 0.0126], ["N", 0.8345, 0.5038, 0.0132], ["N", 0.0029, 0.8373, 0.0137], ["N", 0.0096, 0.3429, 0.0119], ["Ga", 0.1659, 0.6656, 0.0533], ["Ga", 0.3339, 0.9993, 0.0543], ["Ga", 0.165, 0.1666, 0.054], ["Ga", 0.3301, 0.5011, 0.0547], ["Ga", 0.5, 0.8344, 0.0535], ["Ga", 0.4999, 0.3314, 0.0551], ["Ga", 0.6698, 0.6709, 0.0553], ["Ga", 0.8337, 0.0004, 0.0539], ["Ga", 0.6684, 0.1684, 0.0535], ["Ga", 0.8344, 0.5001, 0.0538], ["Ga", 0.0012, 0.8347, 0.0541], ["Ga", 0.0015, 0.3355, 0.053], ["N", 0.0, 0.5, 0.0677], ["N", 0.1667, 0.8333, 0.0677], ["N", 0.0, 0.0, 0.0677], ["N", 0.1667, 0.3333, 0.0677], ["N", 0.3333, 0.6667, 0.0677], ["N", 0.3333, 0.1667, 0.0677], ["N", 0.5, 0.5, 0.0677], ["N", 0.6667, 0.8333, 0.0677], ["N", 0.5, 0.0, 0.0677], ["N", 0.6667, 0.3333, 0.0677], ["N", 0.8333, 0.6667, 0.0677], ["N", 0.8333, 0.1667, 0.0677], ["Ga", 0.0, 0.5, 0.1086], ["Ga", 0.1667, 0.8333, 0.1086], ["Ga", 0.0, 0.0, 0.1086], ["Ga", 0.1667, 0.3333, 0.1086], ["Ga", 0.3333, 0.6667, 0.1086], ["Ga", 0.3333, 0.1667, 0.1086], ["Ga", 0.5, 0.5, 0.1086], ["Ga", 0.6667, 0.8333, 0.1086], ["Ga", 0.5, 0.0, 0.1086], ["Ga", 0.6667, 0.3333, 0.1086], ["Ga", 0.8333, 0.6667, 0.1086], ["Ga", 0.8333, 0.1667, 0.1086], ["N", 0.1667, 0.6667, 0.122], ["N", 0.3333, 1.0, 0.122], ["N", 0.1667, 0.1667, 0.122], ["N", 0.3333, 0.5, 0.122], ["N", 0.5, 0.8333, 0.122], ["N", 0.5, 0.3333, 0.122], ["N", 0.6667, 0.6667, 0.122], ["N", 0.8333, 1.0, 0.122], ["N", 0.6667, 0.1667, 0.122], ["N", 0.8333, 0.5, 0.122], ["N", 0.0, 0.8333, 0.122], ["N", 1.0, 0.3333, 0.122], ["Ga", 0.1667, 0.6667, 0.1629], ["Ga", 0.3333, 1.0, 0.1629], ["Ga", 0.1667, 0.1667, 0.1629], ["Ga", 0.3333, 0.5, 0.1629], ["Ga", 0.5, 0.8333, 0.1629], ["Ga", 0.5, 0.3333, 0.1629], ["Ga", 0.6667, 0.6667, 0.1629], ["Ga", 0.8333, 1.0, 0.1629], ["Ga", 0.6667, 0.1667, 0.1629], ["Ga", 0.8333, 0.5, 0.1629], ["Ga", 0.0, 0.8333, 0.1629], ["Ga", 1.0, 0.3333, 0.1629], ["N", 0.0, 0.5, 0.1763], ["N", 0.1667, 0.8333, 0.1763], ["N", 0.0, 0.0, 0.1763], ["N", 0.1667, 0.3333, 0.1763], ["N", 0.3333, 0.6667, 0.1763], ["N", 0.3333, 0.1667, 0.1763], ["N", 0.5, 0.5, 0.1763], ["N", 0.6667, 0.8333, 0.1763], ["N", 0.5, 0.0, 0.1763], ["N", 0.6667, 0.3333, 0.1763], ["N", 0.8333, 0.6667, 0.1763], ["N", 0.8333, 0.1667, 0.1763], ["Ga", 0.0, 0.5, 0.2172], ["Ga", 0.1667, 0.8333, 0.2172], ["Ga", 0.0, 0.0, 0.2172], ["Ga", 0.1667, 0.3333, 0.2172], ["Ga", 0.3333, 0.6667, 0.2172], ["Ga", 0.3333, 0.1667, 0.2172], ["Ga", 0.5, 0.5, 0.2172], ["Ga", 0.6667, 0.8333, 0.2172], ["Ga", 0.5, 0.0, 0.2172], ["Ga", 0.6667, 0.3333, 0.2172], ["Ga", 0.8333, 0.6667, 0.2172], ["Ga", 0.8333, 0.1667, 0.2172], ["N", 0.1667, 0.6667, 0.2306], ["N", 0.3333, 1.0, 0.2306], ["N", 0.1667, 0.1667, 0.2306], ["N", 0.3333, 0.5, 0.2306], ["N", 0.5, 0.8333, 0.2306], ["N", 0.5, 0.3333, 0.2306], ["N", 0.6667, 0.6667, 0.2306], ["N", 0.8333, 1.0, 0.2306], ["N", 0.6667, 0.1667, 0.2306], ["N", 0.8333, 0.5, 0.2306], ["N", 0.0, 0.8333, 0.2306], ["N", 1.0, 0.3333, 0.2306], ["H", 0.3333, 1.0, 0.2519], ["H", 0.1667, 0.1667, 0.2519], ["H", 0.3333, 0.5, 0.2519], ["H", 0.5, 0.8333, 0.2519], ["H", 0.6667, 0.6667, 0.2519], ["H", 0.6667, 0.1667, 0.2519], ["H", 0.8333, 0.5, 0.2519], ["H", 0.0, 0.8333, 0.2519], ["H", 1.0, 0.3333, 0.2519], ["Dy", 0.3254, 0.8283, 0.6541], ["Mg", 0.0858, 0.022, 0.7667], ["Mg", 0.6007, 0.5011, 0.8275], ["O", 0.327, 0.7207, 0.7649], ["Dy", 0.5857, 0.2177, 0.8794], ["O", 0.4366, 0.0543, 0.7903], ["Dy", 0.7559, 0.4986, 0.7743], ["Dy", 0.1104, 0.2436, 0.8116], ["Dy", 0.0252, 0.6224, 0.7105], ["Mg", 0.5662, 0.17, 0.7588], ["O", 0.5589, 0.827, 0.8919], ["O", 0.08, 0.3114, 0.6823], ["O", 0.846, 0.1557, 0.6278], ["O", 0.2731, 0.4602, 0.791], ["O", 0.9898, 0.2602, 0.771], ["O", 0.0475, 0.7659, 0.9128], ["Dy", 0.166, 0.4824, 0.651], ["O", 0.6384, 0.0887, 0.9096], ["O", 0.4371, 0.4691, 0.9063], ["O", 0.6633, 0.8424, 0.9605], ["O", 0.1278, 0.8533, 0.8508], ["O", 0.4997, 0.4842, 0.6263], ["O", 0.5722, 0.5131, 0.7881], ["O", 0.1183, 0.5134, 0.7316], ["Mg", 0.5577, 0.9743, 0.7189], ["O", 0.9136, 0.9591, 0.7419], ["Dy", 0.598, 0.0764, 0.8178], ["O", 0.1891, 0.3189, 0.6258], ["Dy", 0.421, 0.6765, 0.8047], ["O", 0.2732, 0.7188, 0.8258], ["O", 0.7089, 0.2777, 0.7932], ["O", 0.2002, 0.094, 0.6618], ["O", 0.192, 0.1657, 0.8456], ["Dy", 0.6742, 0.9726, 0.6497], ["Dy", 0.1106, 0.306, 0.7264], ["O", 0.5645, 0.6529, 0.8382], ["Dy", 0.3894, 0.3623, 0.7642], ["O", 0.9472, 0.2126, 0.8999], ["Dy", 0.2849, 0.0755, 0.7047], ["O", 0.3479, 0.6918, 0.9595], ["O", 0.9725, 0.5058, 0.9573], ["Dy", 0.3237, 0.2773, 0.8803], ["O", 0.9498, 0.016, 0.7994], ["Dy", 0.6583, 0.4452, 0.7055], ["O", 0.3182, 0.6638, 0.6264], ["O", 0.9832, 0.5339, 0.7842], ["O", 0.852, 0.9436, 0.674], ["Dy", 0.3614, 0.6581, 0.7219], ["O", 0.6476, 0.3683, 0.96], ["O", 0.826, 0.6436, 0.8161], ["Dy", 0.757, 0.0337, 0.8811], ["Dy", 0.0007, 0.8872, 0.8828], ["Dy", 0.8053, 0.0385, 0.7656], ["O", 0.204, 0.1628, 0.7336], ["Dy", 0.5158, 0.8814, 0.935], ["O", 0.788, 0.3898, 0.9016], ["Dy", 0.7731, 0.8069, 0.7118], ["O", 0.6945, 0.1174, 0.7419], ["O", 0.5013, 0.9776, 0.6256], ["O", 0.989, 0.9896, 0.9602], ["O", 0.1445, 0.8831, 0.7856], ["O", 0.1411, 0.583, 0.8887], ["Dy", 0.0564, 0.7068, 0.8132], ["O", 0.473, 0.2675, 0.6841], ["Dy", 0.4466, 0.3528, 0.9439], ["Dy", 0.2752, 0.0506, 0.8209], ["O", 0.1338, 0.0813, 0.9064], ["O", 0.4259, 0.206, 0.9104], ["Dy", 0.5936, 0.6613, 0.8842], ["O", 0.2303, 0.6449, 0.683], ["Mg", 0.6533, 0.6509, 0.6434], ["O", 0.8326, 0.6117, 0.733], ["O", 0.6411, 0.907, 0.802], ["O", 0.8531, 0.4741, 0.6845], ["Dy", 0.2456, 0.9914, 0.9325], ["O", 0.5416, 0.0521, 0.9621], ["O", 0.3972, 0.9995, 0.7318], ["O", 0.8071, 0.6679, 0.9641], ["O", 0.7376, 0.1791, 0.8548], ["O", 0.003, 0.4836, 0.6251], ["O", 0.8753, 0.1851, 0.9618], ["Mg", 0.316, 0.8955, 0.7668], ["O", 0.1236, 0.8358, 0.6901], ["Dy", 0.7359, 0.2408, 0.9415], ["O", 0.6122, 0.3014, 0.6246], ["Dy", 0.1709, 0.6611, 0.934], ["O", 0.5948, 0.8137, 0.7276], ["Dy", 0.813, 0.4557, 0.6414], ["O", 0.338, 0.459, 0.729], ["O", 0.225, 0.3457, 0.9604], ["Dy", 0.4057, 0.2725, 0.6441], ["Mg", 0.8159, 0.8259, 0.9463], ["O", 0.9956, 0.986, 0.6214], ["O", 0.3209, 0.1558, 0.9637], ["O", 0.8264, 0.8942, 0.8611], ["O", 0.5116, 0.9165, 0.6807], ["Dy", 0.9632, 0.3832, 0.8747], ["Dy", 0.8526, 0.5851, 0.9282], ["O", 0.1666, 0.8358, 0.6256], ["Dy", 0.0209, 0.8585, 0.6517], ["O", 0.3296, 0.8646, 0.9132], ["Dy", 0.0233, 0.1421, 0.6528], ["O", 0.5197, 0.3524, 0.8557], ["Mg", 0.9058, 0.3434, 0.7979], ["O", 0.7882, 0.734, 0.9084], ["O", 0.6692, 0.619, 0.6827], ["O", 0.4356, 0.0344, 0.8507], ["O", 0.1761, 0.8263, 0.963], ["O", 0.249, 0.182, 0.7892], ["O", 0.0086, 0.3537, 0.832], ["Dy", 0.2837, 0.7989, 0.869], ["O", 0.8327, 0.6573, 0.6277], ["Dy", 0.7828, 0.8264, 0.8192], ["Dy", 0.0476, 0.1825, 0.9378], ["Mg", 0.152, 0.5276, 0.7716], ["O", 0.6518, 0.805, 0.6245], ["O", 0.5744, 0.3442, 0.7463]]}, "definitions": "The barrier for holes is the channel's valence edge less the insulator's, and that for electrons is the insulator's conduction edge less the channel's. By our own rule, the glass's valence edge passes over one filled level for every 20 anions, which in oxides usually puts it 0.2 to 0.7 eV under the highest, and with nitrogen can put it further. Its conduction edge passes over up to as many empty levels that are spread over fewer than ten atoms.", "notes_on_the_results": {"known_limit": "Against 12 measured cases on GaN and SiC, ten of this method's conduction edges were within about 0.8 eV, as often high as low. MgO's was about 3 eV too low, and that of an oxide of Al and Ti 1.5 eV too high. So a change in the barrier for electrons between insulators was no better than predicting none. Where our DFT code holds a lanthanide's 4f shell in the core, it uses pslibrary's PAW files with an added f projector. That projector was set by agreement with VASP, so a repeat in VASP isn't wholly independent. "}, "run_times": ["r²SCAN and HSE06 on the channel's crystal in our DFT code (4 atoms): 11 s on 16 vCPUs (Intel Xeon).", "melt, quench and vibrations of the glass with PET-MAD, 6 runs (96 atoms): 2,315 to 2,962 s each on 4 vCPUs (AMD EPYC).", "r²SCAN relaxation of the glass in our DFT code, 6 runs (96 atoms): 80 to 726 s each on 16 vCPUs (AMD EPYC, Intel Xeon).", "levels of the glass in our DFT code, once with HSE06 and twice with dielectric-dependent PBE0, 6 runs (96 atoms): 178 to 301 s each on 16 vCPUs (AMD EPYC, Intel Xeon).", "melt and quench of the insulator on the channel with PET-MAD, 10 runs (285 atoms): 971 to 2,263 s each on 16 vCPUs (AMD EPYC, Intel Xeon).", "r²SCAN relaxation of the stack in our DFT code, 10 runs (375 atoms): 327 to 1,827 s each on 16 vCPUs (AMD EPYC, Intel Xeon)."]}